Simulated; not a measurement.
{"formula": "AcNbVO6", "space_group": "C2", "property": "electric field gradients and quadrupole couplings", "method": {"name": "r²SCAN+U (U = 1 eV on V)", "program": "dft", "known_error": "In our tests on 74 crystals, none a known magnet or with a U, 83 quadrupole couplings lay typically 10% from the measured ones, but small ones can be far off, and in four salts with nearly degenerate d orbitals Fe's Mössbauer splittings were mostly 1.6 to 3 times too large."}, "notes": ["The gradients are for atoms at rest. Vzz is the tensor's principal value of largest size. A coupling is the size of eQVzz/h, for the isotope's tabulated quadrupole moment Q (Stone, IAEA, INDC(NDS)-0833, 2021). A site's number counts its element's sites in the structure's order.", "We haven't compared a gradient at Ac with measurement, so the known error doesn't cover it.", "The gradients are those of the magnetic state, whose order, uneven filling of the orbitals or slight distortion can give a site a gradient or an asymmetry that the structure's symmetry forbids. Where it makes a site's atoms differ, the largest is given. An NQR line leaves out the hyperfine field of that order, which would split it.", "The values leave out spin–orbit coupling.", "The remaining notes are on the crystal's structure and ground state.", "r²SCAN+U can choose the wrong magnetic order, or give one to a crystal that really has none.", "A U can give moments to a compound with one d electron that really has none, as it does the metal SrVO₃, and VO₂, whose ions really pair."], "caution": "Some of these results are doubtful; see the notes after them.", "values": {"sites": {"Ac": {"Vzz_1e21_V_per_m2": -15.6, "asymmetry": 0.28}, "Nb": {"Vzz_1e21_V_per_m2": -6.12, "asymmetry": 0.63, "Vzz_axis": "towards a neighbouring O", "isotope": "93Nb", "quadrupole_coupling_size_MHz": 47.4, "highest_NQR_line_MHz": 7.64}, "V": {"Vzz_1e21_V_per_m2": 5.31, "asymmetry": 0.04, "isotope": "51V", "quadrupole_coupling_size_MHz": 6.68, "highest_NQR_line_MHz": 1.43}, "O1": {"Vzz_1e21_V_per_m2": -2.2, "asymmetry": 0.83, "isotope": "17O", "quadrupole_coupling_size_MHz": 1.36, "highest_NQR_line_MHz": 0.371}, "O2": {"Vzz_1e21_V_per_m2": -2.23, "asymmetry": 1.0, "isotope": "17O", "quadrupole_coupling_size_MHz": 1.38, "highest_NQR_line_MHz": 0.365}, "O3": {"Vzz_1e21_V_per_m2": -0.94, "asymmetry": 0.83, "isotope": "17O", "quadrupole_coupling_size_MHz": 0.579, "highest_NQR_line_MHz": 0.157}}}, "structure": {"cell": {"a": 5.139, "b": 9.146, "c": 5.349, "beta": 91.5}, "sites": [["Ac", "2a", 0, 0, 0], ["Nb", "2b", 0, 0.662, 0.5], ["V", "2b", 0, 0.3366, 0.5], ["O", "4c", 0.1173, 0.4979, 0.2927], ["O", "4c", 0.1866, 0.1913, 0.2901], ["O", "4c", 0.2001, 0.8107, 0.3]], "relaxed_in": "r²SCAN+U (U = 1 eV on V)", "starting_structure": "a calculated one from the Alexandria database"}, "ground_state": {"method": "r²SCAN+U", "program": "dft", "energy_above_hull_meV_per_atom": 41, "magnetic_order": "ferromagnetic", "kind_of_order_is_decided_in_this_method": false}, "notes_on_the_results": {"notes": ["By Löwdin's projections, Nb's d orbitals hold 3.03 electrons, and dxy + dx²−y² − (dxz + dyz)/2 − dz² is −0.07, with z along the axis of Vzz. These counts move charge from anions to cations, so they compare only between sites with like neighbours, and to about 0.03 electron. A positive imbalance makes Vzz more positive, but uneven p orbitals, which aren't counted, often outweigh it.", "Where the asymmetry is near 1, Vzz's sign and axis say little.", "The remaining notes are on the crystal's structure and ground state.", "The magnetic order is undecided, since the lowest states are too close to rank with confidence.", "The gap depends on the order: in r²SCAN+U and on the same k-points, another state, with opposed spins and no net moment, has a gap that is 0.08 eV wider.", "The electrons with a U may settle in several states, and this is the lowest that a search found in this cell."]}, "run_times": {"this_property": ["r²SCAN+U single point with electric field gradients (9 atoms, 320 k-points, spin-polarised): 30 s on 16 vCPUs (Intel Xeon).", "r²SCAN+U single point (9 atoms, 320 k-points, spin-polarised): 97 s on 16 vCPUs (Intel Xeon).", "Together these used 34 vCPU-minutes."]}}